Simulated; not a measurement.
{"formula": "SnO2", "space_group": "P4_2/mnm", "property": "a dopant's or impurity's charge states, levels and formation energy", "of": {"defect": "Si on O's site"}, "series": ["Guests on O's site in SnO2 (P4_2/mnm)", "Si on O's site in different crystals"], "results": {"r²SCAN": {"method": {"name": "r²SCAN supercell at one k-point, searched from several starting structures in PBEsol, with more supplied afterwards, corrected for its size, and set against HSE06's band edges, with the energies of the states that are stable or nearly so from a larger supercell of 144 atoms", "program": "VASP 6.6.1 for the supercells and the alignment of the band edges, and our DFT code for the host's permittivities, gap in HSE06 and competing phases, with our own scripts for the search, the relaxations and the size correction", "known_error": "As it's run here, against 16 measured levels of s and p elements on a site (12 in Si or Ge), this method was 0.09 eV off on average, or 7% of the gap (34% at worst), where guessing mid-gap is 31% off. That passed our mark. It gave no value for 2 more. The tests of the method as it's run here weren't blind: the calculation, and our rules for which values count, were refined after results on those cases had been seen, though nothing was fitted to them. Formation energies were checked only for 8 interstitial 3d metals in Si, and were 0.43 eV (16%) from measured ones on average, and mostly too low.", "formation_energies": "They are VASP's, all lowered by 0.25 eV, which is our DFT code's difference from it on single points at a charge of +4, each with its own elements. That is because VASP's PAW files here are lighter. At a charge of +6 the shifted energy still lies about 0.24 eV above our DFT code's."}, "values": {"host_band_gap_in_HSE06_eV": 2.85, "stable_charges": [6, 4, 3], "further_charges_may_be_stable": true, "transition_levels": [{"charges": "+6/+4", "above_valence_band_eV": 1.31, "below_conduction_band_eV": 1.54}, {"charges": "+4/+3", "above_valence_band_eV": null, "below_conduction_band_eV": null}], "formation_energy_with_fermi_level_at_valence_band_top_eV": {"+6": -7.27, "+5": -5.87, "+4": -4.66, "+3": null}, "formation_energy_with_fermi_level_in_mid_gap_eV": 1.05, "growth_for_these_energies": {"favours_the_defect": "most", "chemical_potentials_from_elements_at_0_K_eV": {"Si": -3.45, "O": -2.81}, "in_equilibrium_with": ["elemental Sn", "solid SiO₂ from the Materials Project"]}}, "bader_charges": {"method": "Bader's partition of r²SCAN's density in our DFT code, on VASP's structures and spins, in units of e. They are usually much smaller than formal charges.", "by_the_cell's_charge": {"+4": {"guest": 3.3, "atom_that_it_replaces": -1.31, "nearest_neighbours": [{"element": "O", "count": 6, "mean_charge": -1.44, "in_the_perfect_crystal": -1.31}]}}}, "second_code": {"method": "Our DFT code repeated the stable states in r²SCAN as single points on VASP's structures and spins, with its own PAW files and its own energies of the elements. It then searched each for a lower electronic state, with the spin free and the atoms held. The structures, the band edges, any change in a larger supercell and any hydrogen-like estimate are taken from the first calculation, so those aren't checked.", "levels_above_valence_band": {"(+6/+4)": {"VASP_eV": 1.31, "dft_eV": 1.43, "difference_as_percent_of_the_gap": 4.3}}, "formation_energy_from_the_elements_in_mid_gap": {"dft_eV": 0.41, "difference_as_percent": -38.1}, "search_by_charge": {"+6": "It found no state more than 0.05 eV lower.", "+4": "It found no state more than 0.05 eV lower."}}}, "HSE06": {"method": {"name": "HSE06 supercell at one k-point, with the atoms relaxed from where r²SCAN left them after a search in PBEsol, and from the structures that were supplied afterwards, and corrected for its size, with r²SCAN's changes of energy in a larger supercell of 144 atoms", "program": "Our DFT code, after the semilocal runs in VASP 6.6.1, with our own scripts for the search, the relaxations and the size correction", "known_error": "As it's run here, against 18 measured levels of s and p elements on a site (13 in Si or Ge), this method was 0.08 eV off on average, or 9% of the gap (36% at worst), and mostly too high, where guessing mid-gap is 32% off. That passed our mark. The tests of the method as it's run here weren't blind: the calculation, and our rules for which values count, were refined after results on those cases had been seen, though nothing was fitted to them."}, "values": {"host_band_gap_eV": 2.86, "stable_charges": null, "transition_levels": [{"charges": "+6/+4", "above_valence_band_eV": 1.54, "below_conduction_band_eV": 1.33}, {"charges": "+4/+3", "above_valence_band_eV": null, "below_conduction_band_eV": null}, {"charges": "+3/+2", "above_valence_band_eV": null, "below_conduction_band_eV": null}, {"charges": "+2/+1", "above_valence_band_eV": null, "below_conduction_band_eV": null}, {"charges": "+1/0", "above_valence_band_eV": null, "below_conduction_band_eV": null}]}}, "DD-RSH-CAM": {"method": {"name": "DD-RSH-CAM supercell at one k-point, with the atoms relaxed from where r²SCAN left them after a search in PBEsol, and from the structures that were supplied afterwards, and corrected for its size, with r²SCAN's changes of energy in a larger supercell of 144 atoms", "program": "Our DFT code, after the semilocal runs in VASP 6.6.1, with our own scripts for the search, the relaxations and the size correction", "known_error": "As it's run here, against 16 measured levels of s and p elements on a site (13 in Si or Ge), this method was 0.10 eV off on average, or 10% of the gap (42% at worst), and mostly too high, where guessing mid-gap is 31% off. That passed our mark. It gave no value for 2 more. The tests of the method as it's run here weren't blind: the calculation, and our rules for which values count, were refined after results on those cases had been seen, though nothing was fitted to them."}, "values": {"host_band_gap_eV": 4.14, "stable_charges": null, "transition_levels": [{"charges": "+6/+4", "above_valence_band_eV": 2.6, "below_conduction_band_eV": 1.54}, {"charges": "+4/+2", "above_valence_band_eV": null, "below_conduction_band_eV": null}, {"charges": "+2/+1", "above_valence_band_eV": null, "below_conduction_band_eV": null}, {"charges": "+1/0", "above_valence_band_eV": null, "below_conduction_band_eV": null}]}}}, "formation_energy_from_the_elements_in_mid_gap": {"about": "The guest comes from its element at 0 K, and any atom that it replaces returns to its own, so no compound limits their chemical potentials. The Fermi level is in the middle of HSE06's gap, and each method has its own lowest charge there. The elements have r²SCAN's structures and magnetic orders in each method, but for weak moments and moves worth under 0.05 eV, and any change that r²SCAN found in a larger supercell is added in each, unless the notes on HSE06 say otherwise. Unless it's noted otherwise, the r²SCAN and rev-vdW-DF2 values are VASP's, shifted by our DFT code's difference from it on single points in r²SCAN. The HSE06 value comes from the same code and supercells as its levels, with no dispersion forces. The rev-vdW-DF2 value comes from single points in VASP on r²SCAN's structures and spins, at each charge within 0.5 eV of the lowest in r²SCAN. HSE06's and rev-vdW-DF2's formation energies haven't been checked against measurements. The shift of VASP's values is 0.25 eV downwards.", "r²SCAN": {"program": "VASP, shifted towards our DFT code", "charge": 4, "energy_eV": 0.41}, "HSE06": {"no_value": "It isn't settled in this method."}, "rev-vdW-DF2": {"program": "VASP, shifted towards our DFT code", "charge": 4, "energy_eV": 0.02}, "agreement": {"on_the_sign": "too near zero to tell", "spread_eV": 0.39, "spread_as_percent_of_the_mean_size": 181}}, "explaining_quantities": {"about": "These are for the first supercell, and the charges that came out stable, except those whose energy is only an estimate. Each functional relaxes from the last one's structure, and stops once it's predicted to gain under 8 meV more (16 in r²SCAN, after its first step), so distances may be a few hundredths of an Å off its own minimum, or still the last one's. One k-point can split bonds that should be equal, by as much as 6% for a soft centre in a narrow gap, and so a splitting of that size doesn't show a real distortion. A guest's move off its site may be false too. Orbitals are Kohn–Sham ones at the supercell's one k-point, which misses the band edges, and count from that functional's own valence-band top with no correction for the cell's charge, so they aren't transition levels. The nearest atoms needn't all be bonded.", "host_band_edges_on_r²SCAN's_structure_with_the_mean_potentials_aligned": {"r²SCAN": {"valence_band_top_eV": 0.0, "conduction_band_bottom_eV": 1.8}, "HSE06": {"valence_band_top_eV": -0.92, "conduction_band_bottom_eV": 1.93}}, "host_static_permittivity_in_r²SCAN_principal_values": [9.6, 12.0, 12.0], "r²SCAN": {"moments_and_shares": "within VASP's atomic spheres", "nearest_atoms_of_the_replaced_atom_Å": {"Sn": [2.06, 2.07, 2.07]}, "by_charge": {"+4": {"nearest_atoms_Å": {"O": [1.85, 1.86, 1.87, 1.88]}, "guest_off_its_site_Å": 1.74, "largest_move_of_a_host_atom_Å": 3.22, "the_cell's_moment_μB": 0, "highest_filled_orbital": {"eV": 0.82, "percent_on_the_guest": 0}, "lowest_empty_orbital": {"eV": 2.76, "percent_on_the_guest": 0}}}}, "HSE06": {"moments_and_shares": "Hirshfeld's and Voronoi's, in our DFT code", "nearest_atoms_of_the_replaced_atom_Å": {"Sn": [2.06, 2.06, 2.06]}, "by_charge": {"+6": {"is_settled": false, "nearest_atoms_Å": {"O": [1.65, 1.65]}, "guest_off_its_site_Å": 2.77, "largest_move_of_a_host_atom_Å": 0.84, "the_cell's_moment_μB": 0, "highest_filled_orbital": {"eV": -0.2, "percent_on_the_guest": 0}, "lowest_empty_orbital": {"eV": 3.33, "percent_on_the_guest": 1}}, "+4": {"is_settled": false, "nearest_atoms_Å": {"O": [1.84, 1.85, 1.86, 1.88]}, "guest_off_its_site_Å": 1.74, "largest_move_of_a_host_atom_Å": 3.22, "the_cell's_moment_μB": 0, "highest_filled_orbital": {"eV": 1.66, "percent_on_the_guest": 0}, "lowest_empty_orbital": {"eV": 3.93, "percent_on_the_guest": 0}}}}, "DD-RSH-CAM": {"moments_and_shares": "Hirshfeld's and Voronoi's, in our DFT code", "nearest_atoms_of_the_replaced_atom_Å": {"Sn": [2.06, 2.06, 2.07]}, "by_charge": {"+6": {"is_settled": false, "nearest_atoms_Å": {"O": [1.64, 1.64]}, "guest_off_its_site_Å": 1.82, "largest_move_of_a_host_atom_Å": 2.41, "the_cell's_moment_μB": 0, "highest_filled_orbital": {"eV": -0.24, "percent_on_the_guest": 0}, "lowest_empty_orbital": {"eV": 4.58, "percent_on_the_guest": 1}}, "+4": {"is_settled": false, "nearest_atoms_Å": {"O": [1.71, 1.82, 1.83, 1.85, 1.87]}, "guest_off_its_site_Å": 1.74, "largest_move_of_a_host_atom_Å": 3.23, "the_cell's_moment_μB": 0, "highest_filled_orbital": {"eV": 2.27, "percent_on_the_guest": 0}, "lowest_empty_orbital": {"eV": 5.31, "percent_on_the_guest": 0}}, "+2": {"is_settled": false, "nearest_atoms_Å": {"O": [1.64, 1.69]}, "guest_off_its_site_Å": 2.09, "largest_move_of_a_host_atom_Å": 0.95, "the_cell's_moment_μB": 0, "highest_filled_orbital": {"eV": 2.76, "percent_on_the_guest": 7}, "lowest_empty_orbital": {"eV": 5.36, "percent_on_the_guest": 3}}}}}, "structure": {"host": {"relaxed_in": "r²SCAN", "relaxed_by": "our DFT code", "cell": {"a": 4.759, "c": 3.201}, "sites": [["Sn", "2a", 0, 0, 0], ["O", "4f", 0.3059, 0.3059, 0]], "starting_structure": "a measured one from the Crystallography Open Database"}, "defect_in_r²SCAN": {"supercell_vectors_Å": [[9.519, 0.0, 0.0], [0.0, 9.519, 0.0], [0.0, 0.0, 9.603]], "the_16_nearest_atoms_from_the_guest_by_charge_Å": {"+6": [["O", 1.08, -0.88, -0.86], ["O", -0.83, -1.14, 0.83], ["O", -1.23, 0.84, -0.74], ["O", 0.82, 1.28, 0.68], ["Sn", -2.65, 0.04, 1.0], ["Sn", 0.0, 2.77, -0.81], ["O", 1.5, -0.71, 2.4], ["Sn", 2.73, 0.21, 1.02], ["O", 0.97, 1.68, -2.23], ["O", -1.48, 1.02, 2.42], ["Sn", 0.39, -2.99, -0.72], ["Sn", 0.06, -2.2, 2.48], ["Sn", 2.41, 0.18, -2.35], ["O", -3.22, -0.83, -0.75], ["Sn", -2.55, 0.21, -2.34], ["O", 1.12, -3.14, 1.05]], "+4": [["O", -1.44, 0.95, -0.01], ["O", 1.45, -0.94, -0.01], ["O", -0.69, -1.15, -1.28], ["O", 0.71, 1.16, 1.26], ["O", -0.7, -1.16, 1.28], ["O", 0.69, 1.16, -1.32], ["Sn", 0.1, -2.72, -0.03], ["Sn", -0.07, 2.72, -0.02], ["Sn", -2.52, -0.04, 1.62], ["Sn", 2.54, 0.04, 1.6], ["Sn", -2.5, -0.03, -1.66], ["Sn", 2.49, -0.01, -1.7], ["O", -3.31, -0.95, -0.03], ["O", 3.31, 0.93, -0.07], ["O", 1.5, -0.88, 3.13], ["O", -1.49, 0.9, 3.14]]}}}, "notes": {"on all the methods": ["Charges from +6 to −2 were calculated, in a supercell of 72 atoms whose images lie 9.5 Å apart. There, at one mean-value k-point, away from Γ, VASP relaxed 107 defect structures with PBEsol, and then, with r²SCAN, the best at each charge that the defect held. A relaxation stops, often at its first step in the second functional, once it is predicted to gain under 4 meV more in the first or 8 meV in the second (16 after its first step), and that gain is counted. One that runs out of steps may have up to 50 meV left. The size correction (after Kumagai and Oba) uses a static permittivity of 9.6 to 12.0 by axis. Of the structures in PBEsol, 52 began from random distortions, at charges of +6, +5, +4, +3 and +2, and 13 of these came to no usable end. Where PBEsol left other forms near the best there, the lowest few were relaxed in r²SCAN too. Last, five in PBEsol began from the best structure of a nearby charge, which led to a lower state at a charge of +4. That stage, with its finds carried to nearby charges, lowered the first supercell's own state by 0.96 eV at +4, 0.15 eV at +3 and 0.29 eV at +2. Since the first supercell's size can decide between close structures, one more of them, at a charge of +6, was relaxed in r²SCAN in a larger one too. So were two that came of relaxing a winner's structure at a nearby charge in the first supercell, at charges of +5 and +4. For the charge +6 such a structure lies 0.23 eV (8% of HSE06's gap) below the earlier choice there, and 0.21 eV above it in the first supercell. It takes that one's place in both cells. Of those, one gave no usable comparison. Unless it was supplied later, a structure that was replaced didn't go on to the hybrids, in which it could be the lower. After all that, one more structure was supplied, since other runs of ours suggested a lower state or a further stable charge. At +6 there was one from an earlier pass of this study, which the present one had replaced or dropped. That one was relaxed in r²SCAN in the first supercell and, if it was sound there, in the larger one, which decides. At +6 it gave no clearly lower state that is counted in r²SCAN.", "Only the nearest neighbours are listed, so longer bonds may be left out.", "Every value leaves out spin–orbit coupling, which in r²SCAN hardly changes the host's gap.", "The host was relaxed with its symmetry kept. On a coarser k-mesh that both codes took, VASP's gap with the supercell's PAW files differs from our DFT code's in HSE06 by −0.016 eV (−0.5%), and in DD-RSH-CAM by −0.038 eV (−0.9%).", "DD-RSH-CAM's share of exact exchange comes from the electronic permittivity in r²SCAN, and wasn't made self-consistent. Fitted to the screening in the random-phase approximation on r²SCAN's bands, its inverse range is 1.46 Å⁻¹.", "The search can still miss a lower structure. In 91 settled defects of a random sample, twelve further random starting structures at each charge that they held lowered the least energy at some Fermi level by over 0.1 eV in 11, in r²SCAN's first supercell. The median of those falls was 0.4 eV (17% of the gap), and the largest 1.9 eV. Counting unstable charges too, 27 of 424 states fell by over 0.1 eV. This record's values include no such further random structures.", "At a charge of +3 and +2, the search's last stage replaced its earlier state, for a gain of under 0.5 eV. That earlier state could still be the lower in a larger supercell or a hybrid.", "To scale any error here, 0.1 eV is 3.5% of this crystal's gap in HSE06. The tests and other runs of ours that the methods' notes cite mostly used earlier builds of the programs."], "on r²SCAN": ["Aligned by the mean electrostatic potential, HSE06's valence-band top lies 0.92 eV below r²SCAN's, and its conduction-band bottom 0.13 eV above r²SCAN's, whose gap is 1.80 eV with the supercell's settings. Unless it is said below, a deep level stays put while those edges move, so its depth changes by that edge's shift.", "With r²SCAN, VASP also relaxed the states that are stable or nearly so in a larger supercell, of 144 atoms whose images lie 13.5 Å apart, and corrected them likewise. That changed their energies by −0.13 eV at +6 and +0.30 eV at +4. One more state was run in that cell, but at a charge of +5, not every run there finished and came to rest, so its energy is less sure. The results include those changes, while the structures and the relaxation that follows a capture are the first cell's. Any other charge takes the change of the nearest one that was repeated, or of that one's earlier structure where the larger cell chose another. Counting from the valence-band top, and with the structures that the larger cell chose, the first cell alone gave (+6/+5) at 0.96 eV; (+5/+4) at 1.22 eV; (+4/+3) not settled; (+3/+2) not settled; (+2/+1) not settled; (+1/0) not settled. A still larger cell might move (+6/+4) and the formation energy by up to as much again, either way.", "The level (+6/+4) takes more than one electron at once, but there the charge +5 lies 0.09 eV higher, so near that a negative U isn't shown. The level (+4/+3) isn't settled: at a charge of +3, no state was found that holds its electron, but with a calculated band mass of 0.22 free-electron masses that would be bound too tightly for a hydrogen-like model. It isn't known whether the defect can turn negative.", "At a charge of +6 the defect can capture an electron from the conduction-band bottom, which frees 1.45 eV. Its luminescence isn't settled, since the larger supercell changed its two charges' energies unequally, and gave no relaxation energy that applies to it. The atoms then move, by 10.6 amu^½ Å in mass-weighted distance. Any error in HSE06's gap passes into these energies. This capture is at the level (+6/+5), 1.40 eV above the valence-band top and 1.45 eV below the conduction-band bottom. That isn't among the levels above, since the state at a charge of +5 misses being stable by 0.09 eV where it comes nearest.", "At a charge of +6 the correction for the cell's size is 6.4 eV. It takes the charge as a point, and hasn't been tested here at so high a charge, so what rests on that state is less sure than usual. No sure result came of the search for a distortion that traps an electron at a charge of +2, so a lower state at a charge of +1 may have been missed.", "These further numbers aren't settled. By r²SCAN's own states, at +6, +5, +4, +3, +2, 0 and −2, the metastable (+3/+2) lies 0.55 eV below the conduction-band bottom, and (+4/+3) lies 0.63 eV inside the conduction band.", "Whether a charge more negative than +3 is stable isn't known, since that turns on an energy that this method can't give.", "These numbers aren't settled, and are only for information. With the Fermi level at the valence-band top, the formation energy came out at −2.05 eV or less at a charge of +3, 0.58 eV or less at +2, 3.33 eV or less at +1 and 6.16 eV or less at 0. A bound isn't a run's energy, but that of the next charge with a weakly bound carrier added.", "O₂ is taken as no richer than at 1000 K and 1 bar, and all else is at 0 K. With the Fermi level less than 1.21 eV above the valence-band top its energy is below zero, so it would form until it had pushed the Fermi level back.", "The size correction reaches 6.4 eV in the first supercell, so the energy at a charge of +6, +5 and +4 is less sure. HSE06 often makes so wide a gap too narrow, by a few tenths of an eV or, in the widest, by over 2 eV, so levels may lie further from one edge or both than is given, and one just inside the true gap may be missed. The edges' error also passes into the formation energies of charged states, and of those with a shallow or localised carrier.", "The chemical potentials rest on energies at 0 K in r²SCAN, by our DFT code, of the elements, the host and any competing phases, each relaxed within its symmetry and searched for lower magnetic states in small cells. Those phases were picked from lists of known and predicted crystals by earlier calculations and learned potentials' estimates, so one may have been missed. Unmeasured cells that seem to be only the host with a little of the guest weren't counted.", "Between the charges +6 and +4 this Si's Bader charge changes by only 0.01 e, so the carriers that make that difference probably lie mostly on the host's atoms."], "on HSE06": ["Our DFT code then relaxed the perfect cell and eight of the defect's structures in HSE06, on the same lattice. The perfect cell's atoms hardly moved. The valence-band top and the gap of 2.86 eV are HSE06's by our DFT code for the crystal's own cell, whose atoms were relaxed likewise, but on a k-mesh and with its symmetry kept. That widened the gap by 0.01 eV.", "At each structure's end our DFT code searched for a lower electronic state, with the net spin free. The atoms were held in that search, so it can miss a state that is lower only once they have moved. For the states that count it found none more than 0.03 eV lower.", "Last, this hybrid relaxed the defect straight from each supplied structure. At +6 that gave the state that counts, whose gain on relaxing is from there.", "With r²SCAN, VASP also relaxed the states that are stable or nearly so in a larger supercell, of 144 atoms whose images lie 13.5 Å apart, and corrected them likewise. That changed their energies by −0.13 eV at +6 and +0.30 eV at +4. One more state was run in that cell, but at a charge of +5, not every run there finished and came to rest, so its energy is less sure. HSE06 wasn't run in that cell, and its energies at those charges are given the same changes. A still larger cell might move a level by up to as much again, either way. Any other charge takes the change of the nearest one that was repeated, or of that one's earlier structure where the larger cell chose another. But the hybrid's state takes +0.09 eV at +6 instead, which is r²SCAN's change for another of its structures or spins.", "As the Fermi level rises through the gap, the defect's charge seems to go from +6 to +4, then +3, then +2, then +1, then 0. (+6/+4) lies 1.54 eV above the valence-band top and 1.33 eV below the conduction-band bottom. It takes more than one electron at once (negative U), and there the charge +5 lies 0.21 eV higher. (+4/+3) isn't settled: at a charge of +3, no state was found that holds its electron, but with a calculated band mass of 0.22 free-electron masses that would be bound too tightly for a hydrogen-like model. (+3/+2) isn't settled: at a charge of +3, no state was found that holds its electron, but with a calculated band mass of 0.22 free-electron masses that would be bound too tightly for a hydrogen-like model. (+2/+1) isn't settled: at a charge of +2, a further electron may well be held like the one before it, but this method can't show by how much. (+1/0) isn't settled: at a charge of +1, a further electron may well be held like the one before it, but this method can't show by how much. It isn't known whether the defect can turn negative.", "Not all of that study's levels are settled.", "The defect's own relaxation in HSE06 gained 0.03 eV at +6, 0.07 eV at +5, 0.06 eV at +4, 0.03 eV at +3, 0.04 eV at +2 and 0.03 eV at 0.", "The following capture's numbers are only for information, and aren't settled, since one of its two states isn't counted as stable. At a charge of +5 the defect can capture an electron from the conduction-band bottom, which frees 1.53 eV. The atoms then move, by 3.8 amu^½ Å in mass-weighted distance, and give 0.65 eV to phonons, so the emission peaks at 0.89 eV. Of that relaxation, 0.20 eV is the correction for the cell's size, mostly for the ions' polarisation beyond it. The motion and its forces are only those within the cell. By the forces that set off that motion, the phonons' mean energy is 33 meV, and so the Huang–Rhys factor is 20. That makes the band 0.34 eV wide at half its height in the cold, and 0.46 eV at 300 K. The two states' parabolas cross 0.30 eV up, which is the classical barrier to capture without light. Any error in HSE06's gap passes into these energies. This capture is at the level (+5/+4), 1.33 eV above the valence-band top and 1.53 eV below the conduction-band bottom. That isn't among the levels above, since the state at a charge of +5 misses being stable by 0.21 eV where it comes nearest. In that state, with one unpaired electron and 45% of the atoms' spin on three Sn, it has 6 O at 1.71 to 1.89 Å, where O had 3 Sn at 2.06 Å (of which 3 Sn are now 2.71 to 3.00 Å away), and lies 1.7 Å off the site, and one O atom has moved 3.2 Å towards the defect's site.", "At a charge of +6 the correction for the cell's size is 4.8 eV. It takes the charge as a point, and hasn't been tested here at so high a charge, so what rests on that state is less sure than usual. No sure result came of the search for a distortion that traps an electron at a charge of +2, so a lower state at a charge of +1 may have been missed.", "These further numbers aren't settled. By HSE06's own states, at +6, +5, +4, +3, +2 and 0, the metastable (+3/+2) lies 0.58 eV below the conduction-band bottom, and (+4/+3) lies 0.67 eV inside the conduction band.", "HSE06 often makes so wide a gap too narrow, by a few tenths of an eV or, in the widest, by over 2 eV, so levels may lie further from one edge or both than is given, and one just inside the true gap may be missed.", "At a charge of +6 it has moved so far that it is really an interstitial beside a vacancy."], "on DD-RSH-CAM": ["Our DFT code then relaxed the perfect cell and eight of the defect's structures in DD-RSH-CAM, on the same lattice. The perfect cell's atoms moved by up to 0.01 Å, which gained 0.02 eV, and the defect's structures were given the same moves beforehand. The valence-band top and the gap of 4.14 eV are DD-RSH-CAM's by our DFT code for the crystal's own cell, whose atoms were relaxed likewise, but on a k-mesh and with its symmetry kept. That widened the gap by 0.02 eV. DD-RSH-CAM's share of exact exchange falls from 100% at short range to 24% at long range, which is the inverse of the crystal's electronic permittivity, and is half way between at 0.3 Å.", "At each structure's end our DFT code searched for a lower electronic state, with the net spin free. The atoms were held in that search, so it can miss a state that is lower only once they have moved. For the states that count it found none more than 0.03 eV lower.", "Last, this hybrid relaxed the defect straight from each supplied structure. At +6 that gave no clearly lower state that is counted.", "With r²SCAN, VASP also relaxed the states that are stable or nearly so in a larger supercell, of 144 atoms whose images lie 13.5 Å apart, and corrected them likewise. That changed their energies by −0.13 eV at +6 and +0.30 eV at +4. One more state was run in that cell, but at a charge of +5, not every run there finished and came to rest, so its energy is less sure. DD-RSH-CAM wasn't run in that cell, and its energies at those charges are given the same changes. A still larger cell might move a level by up to as much again, either way. Any other charge takes the change of the nearest one that was repeated, or of that one's earlier structure where the larger cell chose another.", "As the Fermi level rises through the gap, the defect's charge seems to go from +6 to +4, then +2, then +1, then 0. (+6/+4) lies 2.60 eV above the valence-band top and 1.54 eV below the conduction-band bottom. It takes more than one electron at once (negative U), and there the charge +5 lies 0.22 eV higher. (+4/+2) isn't settled: at a charge of +3, no state was found that holds its electron, but with a calculated band mass of 0.22 free-electron masses that would be bound too tightly for a hydrogen-like model. Whatever that state's energy, the charges +4 and +2 cross 3.87 eV above the valence-band top and 0.27 eV below the conduction-band bottom. The charge of +2 may not be stable at all, since the state at a charge of +3 may lie lower. (+2/+1) isn't settled: at a charge of +1, no sure result came of the search for a distortion that traps its electron. (+1/0) isn't settled: at a charge of +1, no sure result came of the search for a distortion that traps its electron. It isn't known whether the defect can turn negative.", "That puts (+6/+4) 1.54 eV below HSE06's conduction-band bottom. Not all of that study's levels are settled.", "At a charge of +4, it has 6 O at 1.70 to 1.87 Å, where O had 3 Sn at 2.06 Å (of which 3 Sn are now 2.69 to 3.01 Å away), and lies 1.7 Å off the site, and one O atom has moved 3.2 Å towards the defect's site.", "The defect's own relaxation in DD-RSH-CAM gained 0.20 eV at +6, 0.20 eV at +5, 0.20 eV at +4, 0.14 eV at +3, 0.16 eV at +2 and 0.12 eV at 0.", "The following capture's numbers are only for information, and aren't settled, since one of its two states isn't counted as stable. At a charge of +4 the defect can capture a hole from the valence-band top, which frees 2.38 eV. The atoms then move, by 3.6 amu^½ Å in mass-weighted distance, and give 0.98 eV to phonons, so the emission peaks at 1.41 eV. Of that relaxation, 0.31 eV is the correction for the cell's size, mostly for the ions' polarisation beyond it. The motion and its forces are only those within the cell. By the forces that set off that motion, the phonons' mean energy is 49 meV, and so the Huang–Rhys factor is 20. That makes the band 0.52 eV wide at half its height in the cold, and 0.60 eV at 300 K. The two states' parabolas cross 0.51 eV up, which is the classical barrier to capture without light. Any error in DD-RSH-CAM's gap passes into these energies. This capture is at the level (+5/+4), 2.38 eV above the valence-band top and 1.76 eV below the conduction-band bottom. That isn't among the levels above, since the state at a charge of +5 misses being stable by 0.22 eV where it comes nearest. In that state, with one unpaired electron and 46% of the atoms' spin on three Sn, it has 6 O at 1.70 to 1.88 Å, where O had 3 Sn at 2.06 Å (of which 3 Sn are now 2.70 to 2.99 Å away), and lies 1.7 Å off the site, and one O atom has moved 3.2 Å towards the defect's site.", "At a charge of +6 the correction for the cell's size is 5.2 eV. It takes the charge as a point, and hasn't been tested here at so high a charge, so what rests on that state is less sure than usual.", "These further numbers aren't settled. By DD-RSH-CAM's own states, at +6, +5, +4, +3, +2 and 0, (+4/+3) lies 0.27 eV inside the conduction band.", "In our tests on oxides of Zn, Cd or main-group metals, DD-RSH-CAM's gap was usually wider than the measured one, in nine of them by 0.7 eV on average. So this gap may be too wide, and levels may lie nearer one edge or both than is given.", "At a charge of +2 it has moved so far that it is really an interstitial beside a vacancy."]}, "run_times": ["HSE06 single point, with a search for lower states, in our DFT code, 2 runs (72 atoms): 113 to 282 s each on 8 vCPUs (AMD EPYC).", "HSE06 relaxation, with a search for lower states, in our DFT code, 7 runs (72 atoms): 135 to 2,275 s each on 8 vCPUs (AMD EPYC, Intel Xeon).", "HSE06 band edges of the host in our DFT code (6 atoms): 7 s on 16 vCPUs (AMD EPYC).", "HSE06 relaxation of the host's own cell in our DFT code (6 atoms): 16 s on 8 vCPUs (AMD EPYC).", "HSE06 band edges of the host in our DFT code (6 atoms): 15 s on 8 vCPUs (AMD EPYC).", "HSE06 relaxation, with a search for lower states, in our DFT code, 2 runs (72 atoms): 14 to 18 s each on one H200.", "DD-RSH-CAM single point, with a search for lower states, in our DFT code, 2 runs (72 atoms): 334 to 555 s each on 8 vCPUs (AMD EPYC).", "DD-RSH-CAM relaxation, with a search for lower states, in our DFT code, 7 runs (72 atoms): 217 to 4,889 s each on 8 vCPUs (AMD EPYC, Intel Xeon).", "DD-RSH-CAM band edges of the host in our DFT code (6 atoms): 11 s on 16 vCPUs (AMD EPYC).", "DD-RSH-CAM relaxation of the host's own cell in our DFT code (6 atoms): 16 s on 8 vCPUs (AMD EPYC).", "DD-RSH-CAM band edges of the host in our DFT code (6 atoms): 15 s on 8 vCPUs (AMD EPYC).", "DD-RSH-CAM relaxation, with a search for lower states, in our DFT code, 2 runs (72 atoms): 22 to 26 s each on one H200.", "HSE06 single point of a reference in our DFT code, 2 runs (2 atoms): 10 to 11 s each on 8 vCPUs (AMD EPYC).", "r²SCAN single point, with a search for lower states, in our DFT code, 3 runs (72 atoms): 32 to 69 s each on 8 vCPUs (AMD EPYC, Intel Xeon).", "r²SCAN single point of a reference in our DFT code, 2 runs (2 atoms): 3 to 9 s each on 8 vCPUs (AMD EPYC)."]}